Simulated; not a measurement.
{"formula": "K(H2SO4)(HSO4)", "space_group": "P2_1/c", "property": "surface energy and band edges", "of": {"face": "(0 1 0)", "termination": "2 O, with half a plane of K at 0.26 Å and S at 0.74 Å beneath it as cut"}, "method": {"name": "r²SCAN on a slab, with HSE06 for the band edges that are marked so", "program": "dft", "known_error": "In our tests on ten faces, ionisation energies were on average 0.4 eV off in HSE06 and 0.8 in r²SCAN, and up to 1.1 and 1.7 too low (MgO), and seven faces' affinities 0.3 and 0.4 eV off on average, and up to 0.9 and 1.2; the surface energy is untested."}, "notes": ["The band edges are the crystal's own, and leave out the face's states in the gap.", "The cut isn't flat, but goes round some atoms.", "The cut breaks 16.3 K–O (2.80 to 3.22 Å) bonds per nm², besides 3.3 H···O (1.68 Å) hydrogen bonds, for the two new faces together.", "The slab is bare and stoichiometric. A learned potential (PET-OMat) chose its cut and starting positions, from which r²SCAN relaxed it, with its middle held. A reconstruction may have been missed.", "The remaining notes are on the crystal's structure and ground state.", "The gap in r²SCAN is typically 20 to 30% too narrow, by our tests."], "caution": "Some of these results are doubtful; see the notes after them.", "values": {"surface_energy_J_per_m2": 0.21, "ionisation_energy_eV": 7.57, "electron_affinity_eV": 1.03, "ionisation_energy_hse06_eV": 8.44, "electron_affinity_hse06_eV": 0.71, "gap_at_face_eV": 6.37, "filled_surface_states_above_valence_top_eV": 0.17, "tensile_surface_stress_averaged_over_directions_N_per_m": 0.3, "outer_atoms_move_out_from_slab_middle_A": {"O": {"least": -0.01, "greatest": 0.25}}}, "structure": {"cell": {"a": 7.663, "b": 11.45, "c": 8.61, "beta": 112.01}, "sites": [["K", "4e", 0.1435, 0.2485, 0.0546], ["H", "4e", 0.2306, 0.5817, 0.4936], ["H", "4e", 0.2528, 0.62, 0.8496], ["H", "4e", 0.3537, 0.5703, 0.2026], ["S", "4e", 0.065, 0.4995, 0.2627], ["S", "4e", 0.4295, 0.7092, 0.0711], ["O", "4e", 0.0375, 0.6109, 0.755], ["O", "4e", 0.0506, 0.1032, 0.2741], ["O", "4e", 0.1923, 0.5006, 0.4552], ["O", "4e", 0.1914, 0.0074, 0.6698], ["O", "4e", 0.2608, 0.7237, 0.5466], ["O", "4e", 0.3992, 0.2281, 0.8961], ["O", "4e", 0.3932, 0.6318, 0.9154], ["O", "4e", 0.4674, 0.6245, 0.2186]], "relaxed_in": "r²SCAN", "starting_structure": "a calculated one from the Materials Project", "slab": {"atoms": 112, "thickness_A": 22.9, "surface_cell": {"a": 7.66, "b": 8.61, "gamma": 112.0}}}, "ground_state": {"method": "r²SCAN", "program": "dft", "energy_above_hull_meV_per_atom": 0, "magnetic_order": "none"}, "notes_on_the_results": {"notes": ["Relaxing moves H atoms by up to 1.1 Å, so the values are of a face that has rearranged, and may no longer end as it was cut.", "The gap is wider than any in our tests, so the band edges may be off by more than in those.", "Another cut of this face gives 0.23 J/m²."]}, "run_times": {"this_property": ["The learned potential PET-OMat, first guess at the structure, which DFT may not use (56 atoms): 12 s on 4 vCPUs (AMD EPYC).", "The learned potential PET-OMat, screening and relaxations of candidate slabs, 4 runs: from 4.0 min (at most 128 atoms, 1 face) to 20 min (at most 128 atoms, 7 faces) on 16 vCPUs, summing to 45 min.", "r²SCAN relaxation in a fixed cell, 10 runs (6 k-points, cell with vacuum): from 31 s (56 atoms, 7 steps) to 3.9 min (168 atoms, 10 steps) on 16 vCPUs, summing to 18 min.", "r²SCAN single point, 17 runs: from 17 s (112 atoms, 2 k-points, cell with vacuum) to 1.7 min (168 atoms, 6 k-points, cell with vacuum) on 16 vCPUs, summing to 11 min.", "r²SCAN single point (56 atoms, 4 k-points, cell with vacuum): 39 s on 4 vCPUs (Intel Xeon).", "r²SCAN single point with band energies, 6 runs: from 13 s (56 atoms, 12 k-points, bands at 1 k-point) to 4.8 min (168 atoms, 6 k-points, bands at 17 k-points, cell with vacuum) on 16 vCPUs, summing to 16 min.", "r²SCAN single point with band energies (56 atoms, 8 k-points, bands at 1 k-point): 34 s on 4 vCPUs (Intel Xeon).", "HSE06 single point (56 atoms, 8 k-points): 15 s on 32 vCPUs (AMD EPYC).", "HSE06 single point, 5 runs (cell with vacuum): from 60 s (56 atoms, 4 k-points) to 2.7 min (112 atoms, 2 k-points) on 16 vCPUs, summing to 8.5 min.", "Together these used 27 vCPU-hours.", "These runs were for 5 cuts of its faces together."]}}